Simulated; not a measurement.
{"formula": "Pb2(SO4)F2", "space_group": "C2/c", "property": "point defect", "of": {"defect": "Dy on Pb's site"}, "method": {"name": "HSE06 supercell at one k-point, with the atoms held where r²SCAN left them after a search in PBEsol, and corrected for its size, with the 4f electrons of Dy held in the core, as many as Dy³⁺ has", "program": "VASP 6.6.1, with our DFT code for the band gap and the permittivities, and pydefect 0.10.1 for the correction", "known_error": "This sort of defect wasn't checked systematically, but donors' levels deeper than 0.1 eV were 0.3 eV from measured ones on average, and anion vacancies' 0.5 eV; any level at which the 4f shell of Dy gains or loses an electron is missing, and so is any charge that needs one."}, "notes": ["Charges from +1 to −1 were calculated, in a supercell of 54 atoms whose images lie 9.6 Å apart. There, at one mean-value k-point, away from Γ, VASP relaxed twelve defect structures with PBEsol, and then, with r²SCAN, the best at each charge that the defect held. A relaxation stops, often at its first step in the second functional, once it is predicted to gain under 4 meV more in the first or 8 meV in the second, and that gain is counted. One that runs out of steps may have up to 50 meV left. The size correction (after Kumagai and Oba) uses a static permittivity of 20 to 40 by axis.", "This Dy has its usual valence at a charge of +1, so at −1 the last electrons may be trapped on the host's atoms beside it. Only the nearest neighbours are listed, so longer bonds may be left out.", "In such a compound of Pb, HSE06's gap may be too wide as well as too narrow, and the levels' depths err with it.", "The remaining notes are on the crystal's structure and ground state.", "The gap in r²SCAN is typically 20 to 30% too narrow, by our tests.", "With spin–orbit coupling a gap in r²SCAN is usually too narrow, so it needn't be nearer the real one than the gap without."], "caution": "Some of these results are doubtful; see the notes after them.", "structure": {"cell": {"a": 14.317, "b": 4.434, "c": 8.643, "beta": 107.91}, "sites": [["Pb", "8f", 0.155, -0.0118, 0.0765], ["S", "4e", 0, 0.5463, 0.25], ["O", "8f", -0.0054, 0.2562, 0.6077], ["O", "8f", 0.0899, 0.3609, 0.2874], ["F", "8f", 0.2471, 0.4677, 0.1209]], "relaxed_in": "r²SCAN", "starting_structure": "a measured one from the Crystallography Open Database"}, "values": {"host_band_gap_eV": 5.05, "stable_charges": [1, -1], "transition_levels": [{"charges": "+1/-1", "above_valence_band_eV": 4.05, "below_conduction_band_eV": 1.0}]}, "ground_state": {"method": "r²SCAN", "program": "our DFT code", "energy_above_hull_meV_per_atom": 0, "magnetic_order": "none"}, "notes_on_the_results": {"notes": ["VASP then ran HSE06 on three of the defect's structures and on the perfect cell, with the atoms held. Those are the states that were stable in r²SCAN or might become so, and the hybrid hasn't tested any other charge. The valence-band top is the perfect cell's highest level, moved by r²SCAN's step from its k-point to the true top, and the gap of 5.1 eV is HSE06's by our DFT code. These values leave out spin–orbit coupling, which narrows the ground state's gap by 0.52 eV.", "As the Fermi level rises through the gap, the defect's charge goes from +1 to −1. (+1/−1) lies 4.05 eV above the valence-band top and 1.00 eV below the conduction-band bottom. It takes more than one electron at once (negative U), and there the charge 0 lies 0.24 eV higher.", "Counting from the valence-band top, the study from r²SCAN's energies, in the same gap, has (+1/−1) at 4.04 eV.", "At a charge of +1, it has 4 F at 2.24 Å and 4 O at 2.33 to 2.83 Å, where Pb had 4 F at 2.47 to 2.63 Å and 4 O at 2.54 to 2.84 Å. At a charge of −1, it has 4 F at 2.08 to 2.26 Å and 3 O at 2.30 to 2.37 Å, where Pb had 4 F at 2.47 to 2.63 Å and 4 O at 2.54 to 2.84 Å (of which 1 O is now 3.24 Å away), and lies 0.5 Å off the site, and one F atom has moved 1.0 Å towards the defect's site.", "At a charge of −1 at least one starting structure didn't settle, or rearranged the whole cell, and is left out. The 4f electrons of Dy are held in the core, so any band edge, level or trapping that they would bring is left out."]}, "run_times": {"this_property": ["Our DFT code, r²SCAN single point (18 atoms, 36 k-points): 10 s on 4 vCPUs (AMD EPYC).", "Our DFT code, r²SCAN single point (18 atoms, 144 k-points): 8 s on 16 vCPUs (AMD EPYC).", "Our DFT code, HSE06 single point with band energies (18 atoms, 30 k-points, bands at 3 k-points): 94 s on 16 vCPUs (AMD EPYC).", "Our DFT code, r²SCAN single point with band energies (18 atoms, 80 k-points, bands at 4 k-points): 16 s on 4 vCPUs (AMD EPYC).", "Our DFT code, r²SCAN DFPT Γ-point phonons, permittivity and Born charges with their ground state (18 atoms, 36 k-points, further k-points of its own for the field's response): 27 s on 16 vCPUs (AMD EPYC).", "pydefect, finite-size charge corrections, 13 runs: 1 to 2 s each on 4 vCPUs (AMD EPYC), summing to 24 s.", "Its runs, timed or not, include those on the perfect crystal, and the semilocal search for the defect's structures."]}}